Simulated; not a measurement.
{"formula": "C14H16N2O5S", "space_group": "P-1", "property": "effective masses", "method": {"name": "r²SCAN+rVV10 without spin–orbit coupling or phonons, as the bare bands' conductivity masses, averaged over each edge's carriers at 300 K", "program": "The DFT code and BoltzTraP2 26.3.1", "known_error": "We have no test on crystals of molecules or on bands as narrow as its electrons', whose masses depend strongly on the functional, and whose real carriers often hop as small polarons."}, "notes": ["A carrier's mass is the harmonic mean over directions.", "The distance to the next band is the least at one k-point, among the states within 0.1 eV of the edge.", "A density-of-states mass gives the effective density of states at 300 K, and can lie under the conductivity mass where a band isn't parabolic.", "Values are capped at 50 mₑ. A heavier mass is only rough, and the interpolation's noise can make it far too light.", "Coordinates of k are in the reciprocal axes of the conventional cell.", "The remaining notes are on the crystal's structure and ground state.", "In a crystal of molecules, the gap in r²SCAN+rVV10 was typically 35 to 45% narrower than by G₀W₀ in our tests."], "structure": {"cell": {"a": 6.72, "b": 10.17, "c": 10.719, "alpha": 77.41, "beta": 86.84, "gamma": 89.22}, "sites": [["C", "2i", 0.0177, 0.3307, 0.3905], ["C", "2i", 0.1656, 0.289, 0.0106], ["C", "2i", 0.1854, 0.5717, 0.2556], ["C", "2i", 0.18, 0.9967, 0.7321], ["C", "2i", 0.2185, 0.1308, 0.6796], ["C", "2i", 0.284, 0.6827, 0.1791], ["C", "2i", 0.2858, 0.4501, 0.2651], ["C", "2i", 0.2883, 0.9118, 0.0745], ["C", "2i", 0.3319, 0.9003, 0.7332], ["C", "2i", 0.4072, 0.1719, 0.6241], ["C", "2i", 0.4434, 0.3147, 0.5688], ["C", "2i", 0.4429, 0.9249, 0.3767], ["C", "2i", 0.4542, 0.4451, 0.86], ["C", "2i", 0.4785, 0.0591, 0.3219], ["H", "2i", 0.0193, 0.3846, 0.468], ["H", "2i", 0.0173, 0.7749, 0.5711], ["H", "2i", 0.0185, 0.2902, 0.0587], ["H", "2i", 0.0386, 0.5811, 0.299], ["H", "2i", 0.0336, 0.9635, 0.7737], ["H", "2i", 0.0905, 0.6257, 0.6788], ["H", "2i", 0.1022, 0.2051, 0.6809], ["H", "2i", 0.1647, 0.2262, 0.9403], ["H", "2i", 0.1853, 0.9961, 0.068], ["H", "2i", 0.277, 0.2528, 0.0803], ["H", "2i", 0.2969, 0.8937, 0.42], ["H", "2i", 0.3147, 0.886, 0.9816], ["H", "2i", 0.37, 0.5581, 0.5312], ["H", "2i", 0.3979, 0.7069, 0.7821], ["H", "2i", 0.3626, 0.1341, 0.3224], ["H", "2i", 0.4289, 0.9356, 0.1105], ["O", "2i", 0.1914, 0.8018, 0.1631], ["O", "2i", 0.213, 0.3316, 0.329], ["O", "2i", 0.2878, 0.773, 0.7901], ["O", "2i", 0.3237, 0.4043, 0.5849], ["O", "2i", 0.3871, 0.659, 0.4993], ["N", "2i", 0.4627, 0.6763, 0.1215], ["N", "2i", 0.467, 0.4402, 0.209], ["S", "2i", 0.2175, 0.4609, 0.9316]], "relaxed_in": "r²SCAN+rVV10", "starting_structure": "a measured one from the Crystallography Open Database"}, "values": {"electron_mass_mₑ": 21, "electron_masses_by_direction_mₑ": {"at 17° from a": 15, "at 21° from the normal to the ac plane": 17, "at 13° from c": "over 50"}, "electron_density_of_states_mass_mₑ": 9.2, "effective_density_of_conduction_states_at_300_K_per_cm3": 7e+20, "conduction_bottom_at": "zone-boundary point k = (0.5, 0, 0)", "distance_to_the_next_conduction_band_eV": 0.07, "hole_mass_mₑ": 2.0, "hole_masses_by_direction_mₑ": {"along a": 0.68, "at 6° from c": "over 50", "at 5° from the normal to the ac plane": "over 50"}, "hole_density_of_states_mass_mₑ": 4.9, "effective_density_of_valence_states_at_300_K_per_cm3": 2.7e+20, "valence_top_at": "zone-boundary point k = (0, 0.5, 0)", "distance_to_the_next_valence_band_eV": 0.09}, "ground_state": {"method": "r²SCAN+rVV10", "program": "dft", "energy_above_hull_meV_per_atom": 204, "magnetic_order": "none"}, "notes_on_the_results": {"notes": ["Electrons, whose edge lies at the zone-boundary point k = (0.5, 0, 0): 14.6 mₑ at 17° from a, 16.8 at 21° from the normal to the ac plane and 60 at 13° from c, with a harmonic mean of 20.7. Their density-of-states mass, with all bands and valleys, is 9.18 mₑ. At the edge's own wavevector, the next band lies 0.14 eV higher. Among the states within 0.1 eV of the edge, that vertical distance falls to about 0.07 eV.", "Holes, whose edge lies at the zone-boundary point k = (0, 0.5, 0): 0.68 mₑ along a, 130 at 6° from c and 510 at 5° from the normal to the ac plane, with a harmonic mean of 2.02. Their density-of-states mass, with all bands and valleys, is 4.92 mₑ. At the edge's own wavevector, the next band lies 0.14 eV lower. Among the states within 0.1 eV of the edge, that vertical distance falls to about 0.09 eV."]}, "run_times": {"this_property": ["r²SCAN+rVV10 single point with band energies, 6 runs (76 atoms, 18 k-points): from 22 s (bands at 1 k-point) to 2.2 min (bands at 320 k-points) on 16 vCPUs (Intel Xeon), summing to 7.7 min.", "BoltzTraP2, band interpolation and Boltzmann transport (76 atoms, 5 bands, 546 irreducible k-points): 3 s on 4 vCPUs (AMD EPYC).", "Together these used 2.1 vCPU-hours."]}}